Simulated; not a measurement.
{"formula": "SnSe", "space_group": "Pnma", "property": "point defect", "of": {"defect": "Tm on Sn's site"}, "method": {"name": "HSE06 supercell at one k-point, with the atoms relaxed from where r²SCAN+rVV10 left them after a search in PBEsol, and corrected for its size, with r²SCAN+rVV10's changes of energy in a larger supercell of 96 atoms, with the 4f electrons of Tm held in the core, as many as Tm³⁺ has", "program": "VASP 6.6.1, with our DFT code for the band gap and the permittivities, and pydefect 0.10.1 for the correction", "known_error": "This sort of defect wasn't checked systematically, but donors' levels deeper than 0.1 eV were 0.3 eV from measured ones on average, and anion vacancies' 0.5 eV; any level at which the 4f shell of Tm gains or loses an electron is missing, and so is any charge that needs one; those tests had no larger supercell and no relaxation in the hybrid."}, "notes": ["Charges from +1 to −1 were calculated, in a supercell of 48 atoms whose images lie 10.0 Å apart. There, at one mean-value k-point, away from Γ, VASP relaxed nine defect structures with PBEsol, and then, with r²SCAN+rVV10, the best at each charge that the defect held. A relaxation stops, often at its first step in the second functional, once it is predicted to gain under 4 meV more in the first or 8 meV in the second, and that gain is counted. One that runs out of steps may have up to 50 meV left. The size correction (after Kumagai and Oba) uses a static permittivity of 26 to 37 by axis.", "The 4f electrons of Tm are held in the core, so any band edge, level or trapping that they would bring is left out.", "A DX centre isn't ruled out, since the search has missed that deep state of charge −1 in other such donors. Only the nearest neighbours are listed, so longer bonds may be left out.", "A shallow level's depth isn't the hybrid's own, since the model takes its mass and permittivity from the study in r²SCAN."], "caution": "Some of these results are doubtful; see the notes after them.", "structure": {"cell": {"a": 11.528, "b": 4.121, "c": 4.577}, "sites": [["Sn", "4c", 0.1179, 0.25, 0.1162], ["Se", "4c", 0.3536, 0.25, 0.0145]], "relaxed_in": "r²SCAN+rVV10", "starting_structure": "a calculated one from the Materials Project"}, "values": {"host_band_gap_eV": 1.04, "stable_charges": [1, 0], "further_charges_may_be_stable": true, "transition_levels": [{"charges": "+1/0", "above_valence_band_eV": 1.04, "below_conduction_band_eV": 0.0, "kind": "shallow donor"}]}, "ground_state": {"method": "r²SCAN+rVV10", "program": "our DFT code", "energy_above_hull_meV_per_atom": 0, "magnetic_order": "none"}, "notes_on_the_results": {"notes": ["VASP then relaxed the perfect cell and two of the defect's structures in HSE06, on the same lattice but without dispersion forces. The perfect cell's atoms moved by up to 0.02 Å, which gained 0.01 eV, and the defect's structures were given the same moves beforehand. The valence-band top is the perfect cell's highest level, moved by r²SCAN's step from its k-point to the true top, and the gap of 1.0 eV is HSE06's by our DFT code. These values leave out spin–orbit coupling, which narrows the ground state's gap by 0.03 eV.", "With r²SCAN+rVV10, VASP also relaxed the states that are stable or nearly so in a larger supercell, of 96 atoms whose images lie 14.7 Å apart, and corrected them likewise. That changed their energies by +0.05 eV at +1. HSE06 wasn't run in that cell, and its energies at those charges are given the same changes.", "As the Fermi level rises through the gap, the defect's charge goes from +1 to 0. (+1/0) is shallow: no deeper state of its electron was found, and a hydrogen-like model with a calculated band mass of 0.24 free-electron masses binds it by under 0.01 eV. No negative state was found to be stable in the gap.", "Counting from the valence-band top, the study from r²SCAN+rVV10's energies, in the same gap, has (+1/0) shallow, under 0.01 eV from the conduction-band bottom by a hydrogen-like model.", "At a charge of +1, it has 6 Se at 2.77 to 3.31 Å, where Sn had 4 Se at 2.75 to 3.48 Å, and lies 0.3 Å off the site.", "In HSE06 some of the charge is in a band at a charge of 0, so that state is left out.", "The defect's own relaxation in HSE06 gained 0.01 eV at +1.", "These further numbers aren't settled. A state at a charge of 0 isn't counted, since some of the charge is in a band. If it is counted, then by HSE06's own states, at +1 and 0, (+1/0) lies 0.09 eV inside the conduction band. The energy of so spread an electron depends on the cell. At its one k-point, the perfect crystal's lowest empty level lies 0.33 eV above the conduction-band bottom, and the electron gains up to 0.10 eV by exchange with itself.", "The remaining notes are on the crystal's structure and ground state.", "At its size, the gap in r²SCAN+rVV10 is typically 20 to 40% too narrow, by our tests, and can be under half the real one."]}, "run_times": {"this_property": ["Our DFT code, r²SCAN single point, 2 runs (8 atoms): 13 s (192 k-points) and 19 s (48 k-points) on 4 vCPUs.", "Our DFT code, r²SCAN single point with band energies, 4 runs (8 atoms): from 7 s (96 k-points, bands at 4 k-points) to 11 s (48 k-points, bands at 50 k-points) on 4 vCPUs, summing to 35 s.", "Our DFT code, HSE06 single point with band energies (8 atoms, 72 k-points, bands at 7 k-points): 93 s on 16 vCPUs (AMD EPYC).", "Our DFT code, r²SCAN DFPT Γ-point phonons, permittivity and Born charges with their ground state (8 atoms, 100 k-points, 440-point k-mesh for the density and further k-points of its own for the field's response): 1.7 min on 16 vCPUs (AMD EPYC).", "pydefect, finite-size charge corrections, 10 runs: 2 to 3 s each on 4 vCPUs, summing to 21 s.", "Its runs, timed or not, include those on the perfect crystal, and the semilocal search for the defect's structures."]}}